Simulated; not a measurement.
{"formula": "Hg3USe2Cl6", "space_group": "C2/m", "property": "refractive index and optical absorption", "method": {"name": "r²SCAN+rVV10 by independent particles, moved to HSE06's gap, without excitons, local fields, phonons or spin–orbit coupling", "program": "dft", "known_error": "We have no test on magnets, and in our tests on 54 other crystals with direct gaps over 1.2 eV, it missed the refractive index measured below the gap by 3% on average."}, "notes": ["Spin–orbit coupling, which is left out, splits a partly filled f shell, and may change the gap and this spectrum markedly.", "The onsets share the error of HSE06's gap. We have no test on such magnets, and in our tests on four magnetic dioxides of actinides HSE06 missed the measured gap by 0.3 eV on average.", "The remaining notes are on the crystal's structure and ground state.", "A partly filled 5f shell has several states in r²SCAN, and a calculation can end in one that is up to 0.1 eV per atom above the lowest, with another gap and another ranking of the magnetic orders.", "The ground state's moments on uranium are the spins alone, without the orbital moments that spin–orbit coupling brings. The real moments on uranium, and their order, may be quite different, or they may vanish.", "r²SCAN puts the filled 5f levels of uranium too high and the empty ones too low, so the real gap may be much wider than r²SCAN's, as it was by 1.5 to 2 eV in our tests of three dioxides.", "With spin–orbit coupling a gap in r²SCAN+rVV10 is usually too narrow, so it needn't be nearer the real one than the gap without.", "r²SCAN+rVV10 can choose the wrong magnetic order, or give one to a crystal that really has none."], "caution": "The crystal's structure or ground state is in some doubt; see the notes after the results.", "structure": {"cell": {"a": 15.376, "b": 7.556, "c": 6.51, "beta": 114.54}, "sites": [["Hg", "2a", 0, 0, 0], ["Hg", "4e", 0.25, 0.25, 0], ["U", "2d", 0, 0.5, 0.5], ["Se", "4i", 0.1805, 0, 0.1453], ["Cl", "4i", 0.4047, 0, 0.0506], ["Cl", "8j", 0.1131, 0.2492, 0.4827]], "relaxed_in": "r²SCAN+rVV10", "starting_structure": "a calculated one from the Alexandria database"}, "values": {"refractive_index_at_long_wavelengths": 2.11, "electronic_permittivity": 4.44, "refractive_index_at_589_nm": 2.19, "refractive_index_at_589_nm_by_polarisation": {"nearly perpendicular to the ab plane": 2.01, "along b": 2.19, "at 4° from a": 2.35}, "birefringence_at_long_wavelengths": 0.295, "birefringence_at_589_nm": 0.342, "abbe_number": null, "onset_of_direct_absorption_at_1_per_μm_eV": 3.0, "onset_above_band_gap_eV": 0.65, "onset_of_direct_absorption_at_10_per_μm_eV": 4.36, "direct_absorption_at_589_nm_per_μm": 0, "efficiency_of_an_ideal_solar_cell_0.5_μm_thick_by_direct_absorption_percent": 4.5}, "ground_state": {"method": "r²SCAN+rVV10", "program": "dft", "energy_above_hull_meV_per_atom": 56, "magnetic_order": "ferromagnetic", "kind_of_order_is_decided_in_this_method": false}, "notes_on_the_results": {"notes": ["Every transition is moved up by 1.61 eV, which makes the least direct gap 2.47 eV, as in HSE06. The band gap in HSE06 is 2.35 eV, and without phonons nothing is absorbed between the two.", "The transition across r²SCAN+rVV10's least direct gap, at Γ, is weak: its Kane energy 2|p|²/m is 0.03 eV, as a mean over polarisations. The first transition at that point whose mean Kane energy is 1 eV or more lies 1.76 eV higher.", "Direct absorption that is under 1 per μm, but can still matter in a thick piece, begins at the least direct gap of 2.47 eV.", "Some polarisation reaches 1 per μm at 2.88 eV, and each has done so by 3.64 eV. But they don't all reach it at once until 4.20 eV.", "Up to 9 eV, the mean ε₂, smoothed by 0.1 eV, has peaks of 7.4 at 5.4 eV and 5.0 at 8.1 eV.", "The mean index rises by 0.0718 from 656 to 486 nm, for an Abbe number of 16.6, which doesn't count, since the crystal absorbs at or near those wavelengths.", "Sunlight (AM1.5G) offers 8.2 mA/cm² above the band gap of 2.35 eV, of which a film 500 nm thick on a mirror, with no reflection at its front, absorbs 2.4 by direct transitions. With only the radiative loss of a perfect absorber with that gap, a film's efficiency would be 4.5%. That is as uncertain as the absorption near the edge.", "The shift exceeds the gap that it corrects, so the strength of the absorption near the edge is uncertain. Where that absorption is strong, the index is uncertain too, even at long wavelengths. In a magnet one shift for all transitions is crude, and those within an ion's own shell, which colour many such crystals, are missing. With uranium, spin–orbit coupling could lower the edge by anything from almost nothing to about 1.2 eV, and no value from this spectrum is corrected for that. If p, d or f levels of Hg and uranium form a band edge, spin–orbit coupling mixes them, which can brighten a weak or forbidden transition, though not one that parity forbids, and can shrink the spread between polarisations. r²SCAN+rVV10 misplaces the f levels of uranium, so the transitions from or to them are unreliable.", "The remaining notes are on the crystal's structure and ground state.", "The magnetic order is undecided, since the lowest states are too close to rank with confidence."]}, "run_times": {"this_property": ["HSE06 single point with band energies, 2 runs (12 atoms, 30 k-points, bands at 4 k-points, spin-polarised): 17 to 22 min each on 16 vCPUs.", "PBEsol+U single point, with its SCF unconverged (12 atoms, 8 k-points, spin-polarised): 1.7 min on 4 vCPUs (Intel Xeon).", "PBEsol+U single point, 2 runs (12 atoms, 8 k-points, spin-polarised): 17 s to 4.4 min each on 4 vCPUs (Intel Xeon).", "PBEsol+U search for the lowest filling of the orbitals (12 atoms, 8 k-points, spin-polarised, light settings): 3.7 min on 4 vCPUs (Intel Xeon).", "r²SCAN+rVV10 single point with independent-particle optics (12 atoms, 256 k-points, 74 empty bands, k·p interpolation between the k-points, spin-polarised): 32 min on 32 vCPUs (Intel Xeon).", "r²SCAN+rVV10 single point with independent-particle optics (12 atoms, 256 k-points, 1 k-point for the optics, 32 empty bands, spin-polarised): 12 min on 16 vCPUs (Intel Xeon).", "Together these used 31 vCPU-hours."]}}